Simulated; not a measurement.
{"film": "amorphous InGaZnO₄ of low density (5.24 g/cm³)", "defect": "an oxygen vacancy", "method": "Plane-wave PAW DFT in VASP 6.6.1, with the potentials In_d, Ga_d_GW, Zn, O and H, at 450 eV, in a periodic amorphous cell of about 72 metal atoms, made self-consistent at the one k-point (¼, ¼, ¼). Each run begins with a rough one in PBEsol, which in a charged cell gives a BRMIX warning, as it starts from neutral atoms. Every run is a single point at a structure that r²SCAN relaxed in our DFT code, in a cell that a learned potential had quenched. A defect's structure is a minimum from a search about one site. It needn't be the lowest there, nor its charge the stable one. The cell has one defect for about 100 O, and a uniform background cancels any charge. Its O are matched to the perfect film's by the least movement, which also names any vacant site, and a distance from the defect is from the nearest of that site and its H. The O K edge is the absorption of X-rays by one O's 1s electron, in the dipole approximation, as the mean of three polarisations. The cell is made self-consistent, without spin, with a whole 1s electron or half of one taken from that O and from the cell, in the meta-GGA r²SCAN or LAK. With that density held, the empty levels are found at four special k-points. A line's energy is its level, plus the cost in total energy of the whole hole in the same functional, plus one constant for each method, which puts crystalline ZnO's highest peak at 537.6 eV, the median of seven published spectra, which span 1.1 eV. Lines are Gaussians, 1 eV wide at half height, and there are no vibrations or excitations of a second electron. Everything is for 528 to 548 eV. The edge is where the cross-section first reaches 0.25 Mb, the mean energy is weighted by it, and a peak is a maximum that stands out by 3% of the highest. An initial-state shift is the depth of r²SCAN's 1s level with no hole, less the mean in the perfect cell. For that, the levels of the half of the atoms that lie furthest from the defect are aligned with the perfect cell's. The O is the hydroxyl's, or at a vacancy the one within 4 Å whose level the vacancy changes most, up or down. It's compared with the O at the same site of the perfect film. A film's spectrum would be the mean over all its O. In, Ga and Zn count as bonded to O within 2.65, 2.35 and 2.5 Å, and to H within 2.45, 2.2 and 2.25, and H to O within 1.3.", "film's_making": "The film is modelled by 8 cubic, periodic and stoichiometric cells of 168 atoms, with no surface and no hydrogen of their own. A learned potential cooled each from a melt, at 10 K/ps from 1,900 to 700 K, in a swollen box that it then released, which left it less dense, with wider voids. r²SCAN relaxed the cells to zero pressure, though a cube keeps a shear stress of about 1 GPa, and aged them: it put a vacancy (neutral, and +2) or a proton at each O, or a hydride beside each metal atom, relaxed, undid that and relaxed again, and kept any form that was over 0.04 eV lower with no O–O or metal–metal bond. A wider search can still find lower ones. A sputtered or ALD film isn't made so, and its structure may differ.", "known_errors": "At three sites in r²SCAN with a whole hole, a 3×3×3 mesh in place of the four k-points changed the cross-section by 1% on average, and moved the edge and peaks by at most 0.1 eV, though a faint peak can come or go. No larger cell was tried, and no second code has repeated a spectrum.", "lab_check": "Six measured peaks of crystalline β-Ga₂O₃, In₂O₃ and Mg(OH)₂ were compared with our nearest ones. On the scale that we had fixed beforehand, from the highest peaks of ZnO and MgO, r²SCAN's with a whole hole were 1.0 eV off on average, or 30% of the peaks' spacing, which misses our bar of 15%. That matched different peaks of MgO, so after seeing the spectra we set the scale here on ZnO alone. On it the miss is 0.5 eV (15%) with a whole hole in either functional, which is no fresh test. Half a hole does as well on the oxides, but gives no separate first peak in the hydroxide. The heights weren't checked, and we found no measured spectrum of a film like these or of a defect.", "series": "O K edges: oxygen vacancies in amorphous InGaZnO₄ of low density (5.24 g/cm³)", "cell": {"name": "cell 8, site 78", "atoms_with_no_defect": "In24 Ga24 Zn24 O96", "side_Å": 13.34, "film's_density_g/cm³": 5.24}, "charge": "0", "metals_about_the_vacant_site_in_the_perfect_film": "GaZn2", "atoms_within_4_Å_of_the_defect_or_described_below,_by_their_numbers_in_this_cell,_xyz_in_Å": "the vacant site: 0.00 0.00 0.00; Ga 43: 1.10 -0.41 1.06; O 153: -0.05 1.64 -0.48; Zn 64: -0.72 -1.56 -0.30; Zn 66: -1.79 1.01 -0.04; O 132: 1.26 1.16 2.14; O 146: -2.53 -0.64 -0.97; Zn 65: 0.59 2.69 1.05; O 95: 2.92 -0.44 0.35; Ga 36: 0.44 2.05 -2.19; O 117: -0.57 -2.02 -2.24; O 165: 1.31 -1.95 2.15; O 83: -2.72 0.75 1.64; O 133: -1.61 -3.01 0.87; O 155: 0.15 0.83 -3.51; In 19: 3.31 0.32 -1.58; Zn 69: -2.14 -1.04 -2.85; O 114: -2.64 2.29 -1.26; Zn 60: 1.33 -2.28 -2.67; O 77: 2.30 2.11 -2.14; Zn 56: 1.87 -3.35 0.88; O 125: 2.02 -3.25 -1.06; In 6: -0.44 -2.81 2.80", "about_this_form": ["In r²SCAN this form's highest filled level lies 0.3 to 0.7 eV under the conduction edge. ", "The film doesn't go back once this defect is undone, so its changes include a lasting rearrangement."], "O": "atom 83", "is": "the most changed O within 4 Å", "neighbours_(and_how_many_O_each_metal_has)": "Ga at 1.85 Å (4 O), Zn at 1.93 Å (4 O), In at 2.17 Å (6 O)", "from_the_defect_Å": 3.27, "in_the_perfect_film": "Ga at 1.85 Å (4 O), Zn at 1.98 Å (4 O), In at 2.17 Å (6 O)", "moved_from_there_Å": 0.09, "initial-state_shift_in_r²SCAN_eV": -0.07, "of_which_the_change_from_the_perfect_film_eV": 0.39, "absorption_in_the_perfect_film": {"cross-section_in_Mb_at_every_0.5_eV_from_528_eV": {"r²SCAN, whole hole": "0.00 0.00 0.00 0.00 0.01 0.05 0.12 0.27 0.49 0.58 0.57 0.57 0.61 0.69 0.74 0.74 0.72 0.77 1.00 1.19 1.05 0.87 0.75 0.72 0.67 0.54 0.44 0.39 0.34 0.31 0.31 0.30 0.29 0.30 0.31 0.31 0.29 0.29 0.32 0.33 0.33", "r²SCAN, half a hole": "0.00 0.00 0.00 0.01 0.04 0.08 0.18 0.33 0.45 0.49 0.51 0.56 0.64 0.69 0.71 0.69 0.69 0.75 0.99 1.28 1.29 1.12 1.02 1.07 0.99 0.78 0.67 0.55 0.45 0.41 0.39 0.36 0.36 0.37 0.37 0.35 0.34 0.36 0.36 0.37 0.37", "LAK, whole hole": "0.00 0.00 0.00 0.00 0.02 0.05 0.13 0.30 0.49 0.55 0.55 0.57 0.62 0.68 0.73 0.74 0.68 0.73 0.96 1.15 1.01 0.84 0.73 0.70 0.64 0.50 0.42 0.39 0.34 0.31 0.30 0.29 0.28 0.29 0.31 0.30 0.28 0.29 0.32 0.32 0.32"}, "peaks_in_eV_(and_Mb)": {"r²SCAN, whole hole": "537.5 (1.19)", "r²SCAN, half a hole": "537.7 (1.33), 539.6 (1.08)", "LAK, whole hole": "535.3 (0.75), 537.5 (1.15)"}, "edge_eV": {"r²SCAN, whole hole": 531.45, "r²SCAN, half a hole": 531.25, "LAK, whole hole": 531.39}, "mean_energy_eV": {"r²SCAN, whole hole": 538.36, "r²SCAN, half a hole": 538.7, "LAK, whole hole": 538.33}}, "absorption_with_the_defect": {"cross-section_in_Mb_at_every_0.5_eV_from_528_eV": {"r²SCAN, whole hole": "0.00 0.00 0.00 0.00 0.00 0.03 0.09 0.16 0.30 0.55 0.70 0.70 0.72 0.77 0.79 0.85 0.86 0.84 0.97 1.07 0.94 0.76 0.66 0.64 0.56 0.43 0.35 0.33 0.32 0.32 0.35 0.38 0.37 0.33 0.34 0.39 0.40 0.38 0.36 0.33 0.31", "r²SCAN, half a hole": "0.00 0.00 0.00 0.00 0.03 0.07 0.13 0.20 0.33 0.47 0.60 0.69 0.71 0.73 0.77 0.83 0.83 0.87 1.07 1.26 1.22 1.05 0.99 0.94 0.75 0.58 0.49 0.44 0.41 0.42 0.45 0.45 0.40 0.40 0.45 0.47 0.45 0.43 0.39 0.36 0.35", "LAK, whole hole": "0.00 0.00 0.00 0.00 0.01 0.04 0.09 0.17 0.32 0.55 0.68 0.70 0.74 0.75 0.76 0.82 0.83 0.81 0.92 1.01 0.90 0.75 0.68 0.63 0.52 0.40 0.34 0.32 0.31 0.31 0.34 0.37 0.36 0.33 0.34 0.38 0.39 0.38 0.35 0.32 0.31"}, "peaks_in_eV_(and_Mb)": {"r²SCAN, whole hole": "537.4 (1.07), 543.7 (0.38), 545.8 (0.40)", "r²SCAN, half a hole": "537.6 (1.28), 543.2 (0.46), 545.4 (0.47)", "LAK, whole hole": "535.7 (0.84), 537.5 (1.01), 543.6 (0.37), 545.8 (0.39)"}, "edge_eV": {"r²SCAN, whole hole": 531.86, "r²SCAN, half a hole": 531.72, "LAK, whole hole": 531.81}, "mean_energy_eV": {"r²SCAN, whole hole": 538.49, "r²SCAN, half a hole": 538.79, "LAK, whole hole": 538.46}}, "change_from_the_perfect_film_eV": {"edge": {"r²SCAN, whole hole": 0.41, "r²SCAN, half a hole": 0.47, "LAK, whole hole": 0.42}, "mean energy": {"r²SCAN, whole hole": 0.13, "r²SCAN, half a hole": 0.09, "LAK, whole hole": 0.13}}, "run_times": ["r²SCAN ground state, with core levels and field gradients, in VASP, 2 runs (167 to 168 atoms): 573 to 796 s each on 16 vCPUs (AMD EPYC).", "r²SCAN single point with a core hole, and its absorption at that density, in VASP, 2 runs (167 to 168 atoms): 2,960 to 3,212 s each on 16 vCPUs (AMD EPYC).", "r²SCAN single point with half a core hole, and its absorption at that density, in VASP, 2 runs (167 to 168 atoms): 2,496 to 3,868 s each on 16 vCPUs (AMD EPYC).", "LAK single point with a core hole, and its absorption at that density, in VASP, 2 runs (167 to 168 atoms): 2,338 to 2,445 s each on 16 vCPUs (AMD EPYC).", "LAK ground state, with core levels and field gradients, in VASP, 2 runs (167 to 168 atoms): 772 to 901 s each on 16 vCPUs (AMD EPYC, Intel Xeon)."]}